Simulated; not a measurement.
{"formula": "Bi2Sn3Te2S4", "space_group": "R-3m", "property": "dielectric response", "method": {"name": "r²SCAN perturbation theory for the field, and r²SCAN+rVV10 finite displacements for the vibrations, at 0 K", "program": "dft", "known_error": "In our tests against measurements, in r²SCAN, electronic permittivities were typically 5% off (81 crystals)."}, "notes": ["The remaining notes are on the crystal's structure and ground state.", "Without spin–orbit coupling, the gap in r²SCAN+rVV10 of a compound of Pb, Bi or Po can be far wider than the real one, as it is in PbTe and Bi₂Te₃."], "caution": "Some of these results are doubtful; see the notes after them.", "values": {"static_permittivity": null, "electronic_permittivity": null, "ionic_permittivity": null, "refractive_index": null, "principal_refractive_indices": null, "birefringence": null, "reflectance_below_the_gap": null, "electronic_polarisability_Å3_per_formula_unit": null, "static_permittivity_tensor": null, "electronic_permittivity_tensor": null, "born_charges_e": null, "infrared_active_frequencies_cm-1": null, "permittivity_that_each_adds": null, "other_optical_frequencies_cm-1": null, "highest_polar_longitudinal_frequency_cm-1": null}, "structure": {"cell": {"a": 4.175, "c": 60.435}, "sites": [["Bi", "6c", 0, 0, 0.4437], ["Sn", "3a", 0, 0, 0], ["Sn", "6c", 0, 0, 0.2792], ["Te", "6c", 0, 0, 0.193], ["S", "6c", 0, 0, 0.0806], ["S", "6c", 0, 0, 0.3603]], "relaxed_in": "r²SCAN+rVV10", "starting_structure": "a calculated one, made by putting other elements into a structure from the Materials Project or the Crystallography Open Database and relaxing it with the learned potential PET-OMat"}, "ground_state": {"method": "r²SCAN+rVV10", "program": "dft", "energy_above_hull_meV_per_atom": 55, "magnetic_order": "none"}, "notes_on_the_results": {"notes": ["The numbers that follow are only as calculated, and are too unsure to count as results. In r²SCAN+rVV10 the gap is only 0.09 eV, under our limit of 0.1 eV, below which the response to a field may not be converged.", "Electronic permittivity ε∞, with the ions held: 24.07 in the plane of a and b and 19.43 along c, with a mean of 22.52. Well below the gap and above the vibrations, the mean gives a refractive index of 4.746, and the birefringence is 0.498, with the lower index for a field along c. The least direct gap is only 0.09 eV in r²SCAN+rVV10, whose gaps are usually too narrow, and spin–orbit coupling is left out, so the electronic permittivity and the figures that follow from it may be far off.", "Born charges in e, as means over directions: Bi +5.31 (principal values +3.35, +6.29 and +6.29), Sn1 +4.77 (principal values +3.20, +5.55 and +5.55), Sn2 +4.86 (principal values +3.39, +5.59 and +5.59), Te −2.61 (principal values −3.38, −3.38 and −1.06), S1 −5.17 (principal values −5.78, −5.78 and −3.93), S2 −4.78 (principal values −5.49, −5.49 and −3.36).", "The static permittivity is too unsure to count as a result. A vibration at Γ is imaginary, at 46i cm⁻¹, so in r²SCAN+rVV10 the crystal would distort, unless zero-point motion or heat holds it. The ions' response holds only at a minimum. Moving the atoms along the vibration at 46i cm⁻¹ would lower the space group to Cm or C2, or further, depending on how its components are combined. From the electrons and the real vibrations alone, the static permittivity would be 114 in the plane of a and b and 36.0 along c, with a mean of 87.9. That leaves out a polar vibration that came out imaginary or at zero, so a real crystal's value may be far higher for a field along that vibration's dipole.", "Optical vibrations at Γ, without the longitudinal shift, run from 46i to 228 cm⁻¹, and number 30. The lowest optical vibration's kinetic energy is 48% Sn, 41% S and 11% Te, and the highest one's 90% S. With the field that a long polar wave brings, the highest frequency in any direction is 230 cm⁻¹.", "By site, the lowest vibration's kinetic energy is 26% S2, 24% Sn1, 24% Sn2, 15% S1 and 11% Te.", "Spin–orbit coupling closes the gap in r²SCAN+rVV10, so these values, which leave it out, may be far off."]}, "run_times": {"this_property": ["r²SCAN+rVV10 finite-difference Γ-point phonons with their ground state (11 atoms, 169 k-points): 8.9 min on 4 vCPUs (Intel Xeon Platinum 8259CL).", "r²SCAN DFPT permittivity and Born charges with their ground state (11 atoms, 169 k-points, 2,312-point k-mesh for the density and further k-points of its own for the field's response): 9 s on one H100 GPU.", "Together these used 36 vCPU-minutes and 9 s of an H100."]}}